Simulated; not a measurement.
{"formula": "Rb2YAcO4", "space_group": "P2/m", "property": "effective masses", "method": {"name": "r²SCAN without spin–orbit coupling or phonons, as the bare bands' conductivity masses, averaged over each edge's carriers at 300 K", "program": "The DFT code and BoltzTraP2 26.3.1", "known_error": "In our tests against HSE06 with spin–orbit coupling, r²SCAN's mean masses were 8% off for the electrons of 12 semiconductors and 13% off for the holes of nine, which were mostly too light."}, "notes": ["A carrier's mass is the harmonic mean over directions.", "The distance to the next band is the least at one k-point, among the states within 0.1 eV of the edge.", "Spin–orbit coupling on its heavy atoms can change the masses markedly.", "Coordinates of k are in the reciprocal axes of the conventional cell.", "The remaining notes are on the crystal's structure and ground state.", "The gap in r²SCAN is typically 20 to 30% too narrow, by our tests.", "With spin–orbit coupling a gap in r²SCAN is usually too narrow, so it needn't be nearer the real one than the gap without."], "values": {"electron_mass_mₑ": 0.58, "electron_masses_by_direction_mₑ": {"at 10° from [101]": 0.54, "along b": 0.59, "at 14° from [10−1]": 0.6}, "electron_density_of_states_mass_mₑ": 0.72, "effective_density_of_conduction_states_at_300_K_per_cm3": 1.5e+19, "conduction_bottom_at": "Γ", "distance_to_the_next_conduction_band_eV": 0.33, "hole_mass_mₑ": 1.2, "hole_masses_by_direction_mₑ": {"at 3° from a": 0.68, "along b": 1.4, "at 3° from the normal to the ab plane": 3.1}, "hole_density_of_states_mass_mₑ": 1.3, "effective_density_of_valence_states_at_300_K_per_cm3": 3.8e+19, "valence_top_at": "zone-boundary point k = (0.5, 0.5, −0.5)", "distance_to_the_next_valence_band_eV": 0.17}, "structure": {"cell": {"a": 6.392, "b": 3.671, "c": 6.885, "beta": 108}, "sites": [["Rb", "1a", 0, 0, 0], ["Rb", "1e", 0.5, 0.5, 0], ["Y", "1f", 0, 0.5, 0.5], ["Ac", "1g", 0.5, 0, 0.5], ["O", "2m", 0.21, 0, 0.6791], ["O", "2n", 0.249, 0.5, 0.3174]], "relaxed_in": "r²SCAN", "starting_structure": "a calculated one from the Alexandria database"}, "ground_state": {"method": "r²SCAN", "program": "dft", "energy_above_hull_meV_per_atom": 40, "magnetic_order": "none"}, "run_times": {"this_property": ["r²SCAN single point with band energies (8 atoms, 54 k-points, bands at 100 k-points): 15 s on 4 vCPUs (Intel Xeon).", "r²SCAN single point with band energies, 4 runs (8 atoms, 54 k-points): from 7 s (bands at 281 k-points) to 8 s (bands at 320 k-points) on 16 vCPUs, summing to 31 s.", "BoltzTraP2, band interpolation and Boltzmann transport (8 atoms, 4 bands, 609 irreducible k-points): 10 s on 4 vCPUs (AMD EPYC).", "Together these used 9.9 vCPU-minutes."]}}